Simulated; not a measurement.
{"formula": "Ca2Ga3Al", "space_group": "Fmmm", "property": "optical response and colour of a metal", "method": {"name": "r²SCAN", "program": "dft", "known_error": "In our tests on 21 metals, its reflectance near 633 nm missed the measured one by 4 percentage points in the median, but by 19 to 28 in copper, TiN and AuAl₂, and in an earlier test by 38 in VN."}, "notes": ["The spectrum is that of independent particles, without local fields or spin–orbit coupling. The free electrons' damping isn't calculated, but taken as 0.1 eV. The transitions between bands are smeared by 0.1 eV, and their lifetimes, which would smooth peaks and dips, are left out.", "A reflectance is a flat surface's at normal incidence, and the colour is that of its mirror reflection in daylight. They and ε are means over polarisations. The film is free-standing and has that mean ε, and the sunlight is AM1.5G. The sphere is far smaller than the wavelength, and a value for a range is a mean over photon energy. The dip is the lowest clear local minimum from 390 to 750 nm, and its place is only rough.", "The lowest plasmon is taken as the first energy at which ε₁ rises through zero with an ε₂ under 2, or under 5 if that zero is sharp. The strongest peak of energy loss can lie far higher."], "caution": "The crystal's structure or ground state is in some doubt; see the notes after the results.", "values": {"unscreened_plasma_energy_of_free_electrons_eV": 4.3, "least_unscreened_plasma_energy_over_polarisations_eV": 4.01, "polarisation_of_plasmon_and_onset": "along a", "lowest_plasmon_eV": 1.26, "interband_onset_eV": null, "width_of_clear_window_above_plasmon_eV": 0.0, "reflectance_percent": {"450 nm": 38, "550 nm": 49, "633 nm": 57, "650 nm": 56}, "permittivity_at_633_nm": {"ε1": 0.87, "ε2": 25}, "dip_in_reflectance": {"wavelength_nm": 480, "reflectance_percent": 34}, "interband_ε2": {"0.5 eV": 16, "0.75 eV": 13, "1 eV": 9.6, "1.25 eV": 5.4, "1.5 eV": 12, "2 eV": 24, "3 eV": 16, "5 eV": 5.7}, "colour_CIELAB": {"L*": 75, "a*": 7, "b*": 13, "C*": 15}, "sunlight_absorbed_by_an_opaque_piece_percent": 49, "daylight_through_a_10_nm_film_percent": 31, "width_of_hyperbolic_range_eV": 0.0, "absorption_of_a_small_sphere_in_water_um2_per_um3": {"400 to 700 nm": 17, "700 to 1350 nm": 8.3}, "mean_interband_ε2_from_800_to_2500_nm": 11}, "structure": {"cell": {"a": 8.718, "b": 8.595, "c": 14.867}, "sites": [["Ca", "8f", 0.25, 0.25, 0.25], ["Ca", "8g", 0.2462, 0, 0], ["Ga", "8i", 0, 0, 0.1658], ["Ga", "16m", 0, 0.2511, 0.4172], ["Al", "8i", 0, 0, 0.3338]], "relaxed_in": "r²SCAN", "starting_structure": "a calculated one from the Alexandria database"}, "ground_state": {"method": "r²SCAN", "program": "dft", "energy_above_hull_meV_per_atom": 36, "magnetic_order": "none"}, "notes_on_the_results": {"notes": ["The free electrons' plasma energy is 4.30 eV (4.8 along a, 4.1 along b and 4.0 along c). The plasmon is given for light polarised along a, where the crystal conducts best. With the transitions between bands, the lowest plasmon lies at 1.26 eV, where that polarisation's ε₁ rises through zero and ε₂, with the free electrons' part, is 4.4. With such a loss a zero counts only if its width is under a fifth of its energy, and this one's width is 0.23 eV, which depends on the assumed damping. By axis, the lowest plasmons are: 1.26 eV along a, none under 8 eV (a zero at 1.18 eV is too damped) along b and none under 8 eV (a zero at 1.18 eV is too damped) along c.", "Up to 8 eV, the mean ε₂ of the transitions between bands has local peaks of 23 at 1.8 eV and 16 at 3.1 eV. For light polarised along a, the ε₂ of the transitions between bands is already over 1 at 0.3 eV, the lowest energy that is looked at, so no onset is given. But it falls under 1 higher up. Counting only energies below 5 eV, it stays there longest from 0.52 eV, and that stretch ends at 0.79 eV. It is over 1 at the plasmon, so no clear window, in which it would stay under 1, opens there.", "At 633 nm, by axis, ε is −3.3 + 6.7i along a, 3.3 + 33i along b and 2.6 + 34i along c. Depending on the polarisation, it reflects 49% along a, 60% along b and 61% along c, a contrast of 12 points.", "Between 0.5 and 5 eV, a small sphere of it in water absorbs with its most prominent peak at 1.17 eV, where its cross-section for each volume is 18 μm² per μm³ and ε is −3.3 + 4.1i for the polarisation that absorbs most. By 5 eV that cross-section has risen further, to 85. The sphere's plasmon needs ε₁ near −3.5 and a small ε₂.", "From 3.09 eV to 5.88 eV, ε₁ is negative for one polarisation and positive for another, and that is the widest of several such stretches. But to count as hyperbolic it has to be larger in size than ε₂ in both, and no such range is 0.05 eV wide. Within that stretch it comes nearest at 3.60 eV, where ε is 3.9 + 7.6i along a, −6.5 + 13i along b and −6.1 + 12i along c.", "The remaining notes are on the crystal's structure and ground state.", "Another structure of this formula, one from Alexandria in space group Cm, lies 18 meV per atom below the crystal."]}, "run_times": {"this_property": ["r²SCAN single point with independent-particle optics (12 atoms, 200 k-points, 100-point k-mesh for the optics, 162 bands, k·p interpolation between the k-points): 2.1 min on 4 vCPUs (AMD EPYC)."]}}